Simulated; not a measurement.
{"stack_from_the_bottom_up": "Ru(10-10) | about 7.5 N atoms per nm² | Ru(10-10)", "subject": "The electrical resistance and the adhesion of a join that holds foreign atoms, such as an etch, a precursor or the air leaves, as at the floor of a via in a chip's wiring.", "series": ["Conductors on both sides of about 7.5 N atoms per nm² (what changes is the conductor)", "About 7.5 foreign atoms per nm² between two crystals of Ru(10-10) (what changes is their element)"], "method": {"structure": "Plane-wave PAW r²SCAN in our DFT code, at 0 K, with a smooth cutoff centred on 510 eV and no spin–orbit coupling. The slab has 104 atoms and 58 Å², with vacuum beyond it and a dipole correction. Its crystals share one plane lattice, at which each bulk was relaxed along the normal. Each lead's outer planes keep that bulk's spacing, and the upper ones move as one block. The rest was relaxed with 16 k-points in the plane and 0.2 eV of Gaussian smearing, without spin.", "search": "The learned potentials PET-MAD-XS and PET-MAD proposed forms, in 720 relaxations and short anneals. Those varied each crystal's translation and twin, the foreign atoms' places, and the number of each lead's atoms at its face (by whole formula units), which come from or go to its bulk. 4 of 4 independent searches ended within 0.01 J/m² of PET-MAD's lowest. r²SCAN relaxed 13 forms, and the lowest that kept both leads' crystals whole is given. The faces, their orientation and the repeat were chosen, and the foreign atoms were kept at the join and from forming a gas's molecules, so their loss wasn't tried.", "resistance": "Landauer transmission at zero bias between two semi-infinite perfect crystals, from plane-wave PAW DFT in our DFT code, in r²SCAN, PBEsol and LAK (the meta-GGA of Lebeda, Aschebrock and Kümmel), all on one structure. The junction's potential comes from a slab of 194 atoms, with about 15 Å or more of each crystal, k-points that span 38 Å or more, a Gaussian smearing of 0.1 eV and no search for lower electronic states. Each crystal's potential comes from a bulk run of its own. The plane waves fade out smoothly around 510 eV in r²SCAN, 480 eV in PBEsol and 570 eV in LAK. The conductance per area, G, is averaged over the electrons' energies at 300 K, with the atoms at rest, and is summed over 86 inequivalent k-points in r²SCAN, on a fixed mesh of 14×12. With G₁ and G₂ the perfect crystals' ballistic conductances, the specific resistance is 1/G − (1/G₁ + 1/G₂)/2, a formula that takes the arriving electrons' directions to be randomised. 1 fΩ m² is 10⁻¹⁵ Ω m².", "adhesion": "The work of separation is the least that was found for a cut at the join, with the foreign atoms free to take any place on either face, so a fast crack may need more. The leads' atoms only relax after each such move, though that can rebuild a face. None comes from or goes to the bulk on parting, so the faces keep any vacancies of the join. The potentials relaxed 938 partings, and r²SCAN their best 6. Those came from two independent searches, whose works differed by 0.01 J/m² (0.4%). They tried other places for the foreign atoms only in cuts that ran among them or within about a plane of the nearest, though then from any depth, and only relaxed the other cuts. Each half keeps the stack's plane lattice, and was shaken and relaxed by r²SCAN, with no other search for reconstructions. The energies are single points with 30 k-points and 0.15 eV of smearing, extrapolated to none, each with a search for lower electronic states, which tries other magnetic orders in r²SCAN only. PBEsol and RPBE use r²SCAN's structures, scaled evenly to their own mean volume of the two leads."}, "checks_and_errors": {"resistance": "This method missed its lab check. On sharp joins of 27 pairs of elemental metals, the main method differed from the resistances measured in cold, mostly sputtered multilayers by a factor of 1.8 on average, with 16 too high, and several off by over threefold. A magnet counted by a quarter of the sum of its two spins' resistances. Without the 4 pairs that mix most in those samples the mean factor was 1.6. Where two pairs' measurements differ by over 75%, it ordered them rightly 83% of the time. Through a layer of h-BN it was many orders of magnitude under the one measurement, whose transferred sheet may not have been in clean contact. We found no usable measurement for a conducting liner, a residue or a compound's join. As a second code, SIESTA with TBtrans repeated 88 of our smaller junctions in PBEsol, on the same structures and by the same formula. Of those, 53 had a liner or residue, and 81 were drawn at random. It gave no result on 2 more. It hadn't finished 2 more. Our DFT code's whole resistance differed from SIESTA's by a median 1.9%, and by at most 17%.", "adhesion": "Works of adhesion missed our lab check, on 12 similar pairs, nearly all with Cu. Clean cells at 0 K differed from the measurements, most of which were made hot, by 99% of their size on average (10 too high).", "our_tests_of_these_stacks": "In 12 stacks, longer leads with refined k-points moved the resistance by under 4%, but by 9% through graphene. In eight, denser k-points moved the work by under 1%. The structure is far less sure. Nearly tied forms have differed twofold in resistance. In ten such joins a repeat of 1.6 to 2 times the area, with nearly the same amount, changed the resistance by a median 11% and by up to 33%. It changed the work by a median 11% and by up to 43%, except that the weakest join's doubled. Those changes include any misses of the searches. In 12 drawn at random, a search of twice the effort from another seed ended over 0.01 J/m² lower twice and higher twice, by up to 0.09 J/m² (about 4% of a typical work). ", "limits": "A join with foreign atoms is in the lowest form that was found with the conductors' faces free to rearrange, and not as a process would leave it. Leads of one conductor are aligned or twinned, so their clean join has no ordinary grain boundary and little or no resistance, whereas two conductors' has its own. The repeat is too small for wide islands. Semilocal functionals can make an oxide or a halide conduct too well."}, "layers_in_r²SCAN": {"lower Ru": {"crystal": "hcp", "surface_cells": 5, "principal_strains_in_the_plane_percent": [0.0, 0.0], "strain_along_the_normal_percent": 0.0}, "N": {"atoms": {"N": 4}, "atoms_per_nm2": 6.9, "range_of_their_heights_A": 0.14}, "upper Ru": {"crystal": "hcp", "surface_cells": 5, "principal_strains_in_the_plane_percent": [0.0, 0.0], "strain_along_the_normal_percent": 0.0, "least_angle_between_its_closest_rows_and_those_of_the_crystal_below_deg": 0}, "the_conductor's_atoms_at_the_join_beyond_two_perfect_faces": 0}, "resistance": {"by_method": {"r²SCAN": {"specific_resistance_fOhm_m2": 0.725, "conductance_per_fOhm_m2": 0.6982, "perfect_crystal's_ballistic_conductance_per_fOhm_m2": 1.41, "percent_of_channels_reflected": 50.6, "change_in_the_resistance_on_every_other_k_point_percent": -2.1}, "PBEsol": {"specific_resistance_fOhm_m2": 0.731, "conductance_per_fOhm_m2": 0.6941, "perfect_crystal's_ballistic_conductance_per_fOhm_m2": 1.41, "percent_of_channels_reflected": 50.7, "change_in_the_resistance_on_every_other_k_point_percent": -1.7}, "LAK": {"specific_resistance_fOhm_m2": 0.729, "conductance_per_fOhm_m2": 0.6971, "perfect_crystal's_ballistic_conductance_per_fOhm_m2": 1.42, "percent_of_channels_reflected": 50.8, "change_in_the_resistance_on_every_other_k_point_percent": -2.3}}, "range_across_methods_as_percent_of_their_mean": 0.7, "what_it_adds_to_a_via_of_10_by_10_nm_in_r²SCAN_ohm": 7.25}, "adhesion": {"the weakest cut": {"work_of_separation_J_m2": {"r²SCAN": 3.8, "PBEsol": 4.22, "RPBE": 2.87}, "N_atoms_on_each_half": {"lower": 2, "upper": 2}, "outer_layers_of_each_relaxed_half_ending_at_its_face": {"lower": "5 Ru / 5 Ru / 5 Ru / 5 Ru / 2 N", "upper": "5 Ru / 5 Ru / 5 Ru / 5 Ru / 2 N"}, "work_functions_of_the_parted_faces_in_r²SCAN_eV": {"lower half": 5.25, "upper half": 5.25}}}, "other_low_forms": [{"r²SCAN_energy_over_the_given_form_J_m2": 0.007, "r²SCAN_specific_resistance_fOhm_m2": 0.829}, {"r²SCAN_energy_over_the_given_form_J_m2": 0.012, "r²SCAN_specific_resistance_fOhm_m2": 0.769}], "with_copper_for_comparison": {"Cu(111) | about 7.5 N atoms per nm² | Cu(111)": {"specific_resistance_fOhm_m2": {"r²SCAN": 1.45, "PBEsol": 1.42, "LAK": 1.49}, "work_of_separation_J_m2": {"r²SCAN": 2.31, "PBEsol": 2.48, "RPBE": 1.54}, "notes": ["On parting, 9 Cu of the leads moved by over 1 Å (up to 2.1), and the work includes whatever that rebuilding gains."]}}, "bonds_and_charges_in_r²SCAN": {"N": {"its_atoms": {"N": {"atoms": 4, "mean_bader_charge_e": -1.06, "mean_hirshfeld_moment_muB": 0.0}}, "their_neighbours": {"N-N": {"shortest_A": 2.84}, "N-Ru": {"shortest_A": 1.99, "within_2.59_A": {"for_each_atom": 6.0, "mean_A": 2.1}}}, "the_leads'_atoms_that_it_touches_beyond_that_range": {"Ru": {"atoms": 20, "mean_bader_charge_e": 0.2, "mean_hirshfeld_moment_muB": -0.01}}}, "the leads' deeper relaxed planes": {"lower Ru": {"Ru": {"atoms": 20, "mean_bader_charge_e": 0.01, "mean_hirshfeld_moment_muB": 0.0}}, "upper Ru": {"Ru": {"atoms": 20, "mean_bader_charge_e": 0.01, "mean_hirshfeld_moment_muB": 0.0}}}, "net_bader_charge_e_per_nm2": {"N": -7.4}}, "notes": ["From the bottom up, the repeat's layers of atoms around the N are 5 Ru / 5 Ru / 5 Ru / 5 Ru / 4 N / 5 Ru / 5 Ru / 5 Ru / 5 Ru, with 0.8, 1.6, 0.8, 1.0, 1.0, 0.8, 1.6 and 0.8 Å between their mean heights. The plane there that the fewest bonds between the leads' atoms cross has 46% as many as in the lower crystal, counting a bond as fading from 2.72 to 3.04 Å.", "r²SCAN found moments of up to 0.5 μB in the stack, 0.6 μB in the lower half and 0.5 μB in the upper half, counting the slab's far faces. The other methods' single points lost them, so those moments may be an artefact of r²SCAN."], "structure": {"about": "The relaxed slab. Its first 20 atoms and its next 20 are perfect crystal, which the lower and the upper lead continue.", "cell_A": [[6.8861, 0.0, 0.0], [3.1517, 8.369, 0.0], [0.0, 0.0, 36.0]], "atoms_A": [["Ru", 7.657, 7.532, 9.623], ["Ru", 7.143, 2.511, 9.623], ["Ru", 2.895, 5.858, 9.623], ["Ru", 2.381, 0.837, 9.623], ["Ru", 5.019, 4.184, 9.623], ["Ru", 7.4, 5.021, 8.842], ["Ru", 0.0, 0.0, 8.842], ["Ru", 2.638, 3.348, 8.842], ["Ru", 5.276, 6.695, 8.842], ["Ru", 4.762, 1.674, 8.842], ["Ru", 8.719, 6.695, 7.281], ["Ru", 1.319, 1.674, 7.281], ["Ru", 3.957, 5.021, 7.281], ["Ru", 3.443, 0.0, 7.281], ["Ru", 6.081, 3.348, 7.281], ["Ru", 1.576, 4.184, 6.5], ["Ru", 4.214, 7.532, 6.5], ["Ru", 3.7, 2.511, 6.5], ["Ru", 6.338, 5.858, 6.5], ["Ru", 5.824, 0.837, 6.5], ["Ru", 0.512, 0.631, 25.64], ["Ru", 3.15, 3.978, 25.64], ["Ru", 5.788, 7.326, 25.64], ["Ru", 5.274, 2.304, 25.64], ["Ru", 7.912, 5.652, 25.64], ["Ru", 7.655, 3.141, 26.421], ["Ru", 3.407, 6.489, 26.421], ["Ru", 2.893, 1.467, 26.421], ["Ru", 5.531, 4.815, 26.421], ["Ru", 8.169, 8.163, 26.421], ["Ru", 6.336, 1.467, 27.982], ["Ru", 2.088, 4.815, 27.982], ["Ru", 4.726, 8.163, 27.982], ["Ru", 4.212, 3.141, 27.982], ["Ru", 6.85, 6.489, 27.982], ["Ru", 6.593, 3.978, 28.763], ["Ru", 9.231, 7.326, 28.763], ["Ru", 1.831, 2.304, 28.763], ["Ru", 4.469, 5.652, 28.763], ["Ru", 3.955, 0.631, 28.763], ["Ru", 1.3, 1.629, 16.6], ["Ru", 4.008, 5.049, 16.651], ["Ru", 3.454, -0.005, 16.665], ["Ru", 6.043, 3.356, 16.599], ["Ru", 8.738, 6.791, 16.673], ["Ru", 4.238, 7.523, 15.814], ["Ru", 3.668, 2.541, 15.897], ["Ru", 6.377, 5.851, 15.892], ["Ru", 5.803, 0.868, 15.803], ["Ru", 1.57, 4.183, 15.903], ["Ru", 2.393, 0.831, 14.325], ["Ru", 5.011, 4.19, 14.324], ["Ru", 7.655, 7.529, 14.291], ["Ru", 7.144, 2.51, 14.309], ["Ru", 2.89, 5.852, 14.29], ["Ru", 5.266, 6.692, 13.54], ["Ru", 4.767, 1.669, 13.54], ["Ru", 7.395, 5.015, 13.541], ["Ru", -0.002, -0.007, 13.557], ["Ru", 2.637, 3.344, 13.54], ["Ru", 3.441, 0.0, 11.961], ["Ru", 6.078, 3.347, 11.961], ["Ru", 8.717, 6.696, 11.971], ["Ru", 1.317, 1.67, 11.968], ["Ru", 3.956, 5.018, 11.965], ["Ru", 6.341, 5.855, 11.184], ["Ru", 5.822, 0.84, 11.182], ["Ru", 1.575, 4.184, 11.192], ["Ru", 4.217, 7.531, 11.181], ["Ru", 3.696, 2.515, 11.184], ["Ru", 6.799, 6.461, 18.613], ["Ru", 6.355, 1.512, 18.664], ["Ru", 2.069, 4.72, 18.591], ["Ru", 4.764, 8.155, 18.665], ["Ru", 4.201, 3.146, 18.599], ["Ru", 3.987, 0.601, 19.366], ["Ru", 6.569, 3.987, 19.449], ["Ru", 9.237, 7.328, 19.361], ["Ru", 1.852, 2.273, 19.461], ["Ru", 4.43, 5.659, 19.372], ["Ru", 5.796, 7.32, 20.939], ["Ru", 5.262, 2.31, 20.938], ["Ru", 7.917, 5.658, 20.973], ["Ru", 0.512, 0.631, 20.955], ["Ru", 3.152, 3.981, 20.972], ["Ru", 2.889, 1.472, 21.723], ["Ru", 5.541, 4.819, 21.723], ["Ru", 8.17, 8.166, 21.723], ["Ru", 7.657, 3.148, 21.706], ["Ru", 3.412, 6.496, 21.722], ["Ru", 4.729, 8.163, 23.302], ["Ru", 4.215, 3.141, 23.302], ["Ru", 6.851, 6.492, 23.298], ["Ru", 6.338, 1.472, 23.296], ["Ru", 2.09, 4.814, 23.292], ["Ru", 1.833, 2.301, 24.081], ["Ru", 4.466, 5.656, 24.079], ["Ru", 3.959, 0.626, 24.08], ["Ru", 6.59, 3.979, 24.082], ["Ru", 9.232, 7.326, 24.071], ["N", 7.119, 4.735, 17.564], ["N", 5.216, 0.187, 17.701], ["N", 3.689, 6.775, 17.699], ["N", 2.439, 2.954, 17.562]]}, "run_times": ["r²SCAN relaxation of a bulk crystal, in our DFT code (2 atoms): 8 s on 16 vCPUs (AMD EPYC).", "r²SCAN relaxation of the bulk crystals on their common plane lattice, in our DFT code (2 atoms): 14 s on 16 vCPUs (Intel Xeon 6975P-C).", "search for the stack's forms with the learned potentials PET-MAD-XS and PET-MAD, 4 runs (104 atoms): 1,213 to 1,415 s each on 16 vCPUs (AMD EPYC, Intel Xeon).", "r²SCAN relaxation of the stack, in our DFT code, 13 runs (102 to 104 atoms): 405 to 5,637 s each on 16 vCPUs (AMD EPYC, Intel Xeon).", "r²SCAN single point of a strained bulk crystal, in our DFT code (2 atoms): 16 s on 16 vCPUs (AMD EPYC).", "r²SCAN single point, in our DFT code, in which at least one calculation stopped for want of memory, 3 runs: 571 to 971 s each on 16 vCPUs (AMD EPYC, Intel Xeon).", "r²SCAN single point, in our DFT code, 3 runs (104 atoms): 2,707 to 6,493 s each on 32 vCPUs (AMD EPYC, Intel Xeon).", "search for the weakest cut with the learned potentials PET-MAD-XS and PET-MAD, 2 runs (104 atoms): 131 to 265 s each on 16 vCPUs (AMD EPYC, Intel Xeon).", "r²SCAN relaxation of one of the parted halves, in our DFT code, 13 runs (50 to 54 atoms): 119 to 436 s each on 16 vCPUs (AMD EPYC, Intel Xeon).", "r²SCAN single point, in our DFT code, 3 runs (52 atoms): 2,126 to 4,406 s each on 16 vCPUs (AMD EPYC, Intel Xeon).", "PBEsol relaxation of a bulk crystal, in our DFT code (2 atoms): 8 s on 16 vCPUs (AMD EPYC).", "PBEsol single point, in our DFT code, 2 runs (52 atoms): 222 to 311 s each on 16 vCPUs (AMD EPYC, Intel Xeon).", "RPBE relaxation of a bulk crystal, in our DFT code (2 atoms): 7 s on 16 vCPUs (AMD EPYC).", "RPBE single point, in our DFT code, 2 runs (52 atoms): 319 to 474 s each on 16 vCPUs (AMD EPYC, Intel Xeon).", "PBEsol single point, in our DFT code (104 atoms): 24 s on one H100.", "RPBE single point, in our DFT code (104 atoms): 37 s on one H100.", "r²SCAN transmission in our DFT code, 3 runs (194 atoms): 97 to 99 s each on one H100.", "PBEsol transmission in our DFT code (194 atoms): 92 s on one H100.", "LAK transmission in our DFT code (194 atoms): 116 s on one H100."]}